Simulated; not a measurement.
{"formula": "NaHgRhF6", "space_group": "P-31c", "property": "effective masses", "method": {"name": "r²SCAN without spin–orbit coupling or phonons, as the bare bands' conductivity masses, averaged over each edge's carriers at 300 K", "program": "The DFT code and BoltzTraP2 26.3.1"}, "notes": ["A carrier's mass is the harmonic mean over directions.", "The distance to the next band is the least at one k-point, among the states within 0.1 eV of the edge.", "Spin–orbit coupling on its heavy atoms can change the masses markedly.", "Coordinates of k are in the reciprocal axes of the conventional cell.", "The remaining notes are on the crystal's structure and ground state.", "In our tests on compounds of Rh, Ir, Pd, Pt or Au with oxygen or a halogen, the gap in r²SCAN was typically 30 to 50% narrower than HSE06's, which may itself be too wide."], "caution": "Some of these results are doubtful; see the notes after them.", "structure": {"cell": {"a": 5.542, "c": 9.368}, "sites": [["Na", "2c", "1/3", "2/3", 0.25], ["Hg", "2b", 0, 0, 0], ["Rh", "2d", "2/3", "1/3", 0.25], ["F", "12i", 0.0352, 0.371, 0.6318]], "relaxed_in": "r²SCAN", "starting_structure": "a calculated one from the Alexandria database"}, "values": {"electron_mass_mₑ": 1.4, "electron_masses_by_direction_mₑ": {"in the ab plane": 1.9, "along c": 0.97}, "electron_density_of_states_mass_mₑ": 2.4, "effective_density_of_conduction_states_at_300_K_per_cm3": 9.1e+19, "conduction_bottom_at": "near k = (0.66, −0.33, 0.31)", "distance_to_the_next_conduction_band_eV": 0.74, "hole_mass_mₑ": 21, "hole_masses_by_direction_mₑ": {"in the ab plane": 25, "along c": 15}, "hole_density_of_states_mass_mₑ": 35, "effective_density_of_valence_states_at_300_K_per_cm3": 5.3e+21, "valence_top_at": "Γ", "distance_to_the_next_valence_band_eV": 0.0}, "ground_state": {"method": "r²SCAN", "program": "dft", "energy_above_hull_meV_per_atom": 11, "magnetic_order": "none"}, "notes_on_the_results": {"notes": ["Two bands meet at the valence top, to within 5 meV.", "The gap of these bands, 1.63 eV, is well under HSE06's with spin–orbit coupling, 3.26, but HSE06 can overstate the gaps of such compounds, so either may be the nearer."], "on_the_method": {"known_error": "We have no test on bands as narrow as its holes', whose masses depend strongly on the functional, and whose real carriers often hop as small polarons."}}, "run_times": {"this_property": ["r²SCAN single point with band energies, 2 runs (18 atoms, 48 k-points): 7 s (bands at 1 k-point) and 13 s (bands at 40 k-points) on 4 vCPUs (Intel Xeon).", "r²SCAN single point with band energies, 4 runs (18 atoms, 48 k-points): from 9 s (bands at 87 k-points) to 17 s (bands at 320 k-points) on 16 vCPUs, summing to 50 s.", "BoltzTraP2, band interpolation and Boltzmann transport (18 atoms, 8 bands, 328 irreducible k-points): 7 s on 4 vCPUs (AMD EPYC).", "Together these used 15 vCPU-minutes."]}}